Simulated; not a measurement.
{"formula": "RuO2F", "space_group": "Pnna", "property": "magnetic ordering temperature, exchange couplings and magnons", "method": {"name": "r²SCAN linear response, with a classical Monte Carlo", "program": "The DFT code and UppASD 6.0.2", "known_error": "On insulators it came within a fifth of the measured ordering temperature for 10 of 16 in our first test, but within a quarter for only 3 of 11 in a second, where it gave 0.5 to 5 times the measured one."}, "notes": ["The spins are turned slightly, with all the electrons free to relax, and the energy is mapped on E = −Σ J e·e over pairs of unit vectors, so a positive J favours parallel spins.", "The magnons are from linear spin-wave theory without anisotropy.", "The response is on a k-mesh of 108 points, with 172 empty bands and a smearing of 0.05 eV.", "The Curie–Weiss temperature is much rougher than an ordering temperature, and can have the wrong sign where couplings compete.", "A coupling's neighbours are the number of such pairs that an atom of its first site has, on average.", "With the same couplings, quantum spins S would have mean-field and Curie–Weiss temperatures (S + 1)/S times as large as these classical ones.", "The remaining notes are on the crystal's structure and ground state.", "r²SCAN can choose the wrong magnetic order, or give one to a crystal that really has none."], "caution": "The crystal's structure or ground state is in some doubt; see the notes after the results.", "structure": {"cell": {"a": 5.279, "b": 4.712, "c": 8.574}, "sites": [["Ru", "4c", 0.25, 0, 0.0744], ["O", "8e", 0.0616, 0.2088, 0.9339], ["F", "4d", 0.1146, 0.25, 0.25]], "relaxed_in": "r²SCAN", "starting_structure": "a calculated one from the Alexandria database"}, "values": {"neel_temperature_K": null, "mean_field_temperature_K": 1130, "curie_weiss_temperature_K": -940, "model_keeps_the_order": true, "magnon_bandwidth_meV": 291, "fastest_magnon_speed_km_per_s": 120, "slowest_magnon_speed_km_per_s": 14, "mean_spins_with_what_they_induce_μB": {"Ru": 2.18}, "chief_couplings": [{"pair": "Ru–Ru", "distance_Å": 2.93, "neighbours": 2, "spins": "opposed", "J_meV": -125.4}, {"pair": "Ru–Ru", "distance_Å": 3.82, "neighbours": 2, "spins": "opposed", "J_meV": -5.5}, {"pair": "Ru–Ru", "distance_Å": 5.28, "neighbours": 2, "spins": "parallel", "J_meV": 12.8}]}, "ground_state": {"method": "r²SCAN", "program": "dft", "energy_above_hull_meV_per_atom": 67, "magnetic_order": "antiferromagnetic"}, "notes_on_the_results": {"notes": ["In this calculation it is an insulator.", "All of one atom's couplings add up to: Ru +291 meV. In such a sum each counts as positive where it favours this order. The model fades them out between 7 and 14 Å, and each sum is of the faded ones, though the chief couplings are given whole. In the model, parallel spins lie 267 meV per spin above this order, with the structure held.", "In the model this order is stable against every small turn, so no spiral, canting or other order lies lower.", "In a classical Monte Carlo (UppASD) it orders at 321 K, against 1130 K in mean field. In one direction the order has next to no stiffness, so the Monte Carlo's figure depends much on the shape of the sample that was simulated, and isn't given as a value.", "The remaining notes are on the crystal's structure and ground state.", "Without a U, the gap in r²SCAN of a compound with moments on an open d shell can be several times too narrow.", "The ground state leaves out spin–orbit coupling, which is strong on Ru, and can change or remove the moments, and with them the order and any gap."]}, "run_times": {"this_property": ["r²SCAN single point (16 atoms, 90 k-points, spin-polarised, light settings): 20 s on 4 vCPUs (AMD EPYC).", "r²SCAN single point with exchange couplings (16 atoms, 108 k-points, spin-polarised): 5.0 min on 16 vCPUs (AMD EPYC).", "UppASD, classical Heisenberg Monte Carlo temperature scan with the model's ground state and spin waves (4 spins and 424 couplings per cell, supercells of some thousands of spins): 22 s on 16 vCPUs (AMD EPYC).", "Together these used 87 vCPU-minutes."]}}